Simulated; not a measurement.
{"formula": "HoAl3(BO3)4", "space_group": "R32", "property": "point defect", "of": {"defect": "Si on B's site", "site": ["B", "9e", 0.4433, 0, 0.5]}, "method": {"name": "r²SCAN supercell at one k-point, searched from several starting structures in PBEsol, corrected for its size, and set against HSE06's band edges", "program": "VASP 6.6.1, with our DFT code for the band edges and the permittivity, and pydefect 0.10.1 for the correction"}, "notes": ["Aligned by the mean electrostatic potential, HSE06's valence-band top lies 0.92 eV below r²SCAN's, and its conduction-band bottom 0.28 eV above r²SCAN's, whose gap is 6.32 eV with the supercell's settings. The 4f electrons of Ho are held in the core, so any band edge, level or trapping that they would bring is left out. Unless it is said below, a deep level stays put while those edges move, so its depth changes by that edge's shift.", "The remaining notes are on the crystal's structure and ground state.", "Ho is calculated as trivalent, with its 4f electrons held in the core, so their moment and levels are left out. Its PAW file is pslibrary's, regenerated with an added f projector that was set by agreement with VASP.", "The gap in r²SCAN is usually too narrow, but the 4f levels that are left out, above all Pr's and Tb's, can really lie inside a wide gap, and make the real one narrower still."], "caution": "Some of these results are doubtful; see the notes after them.", "structure": {"cell": {"a": 9.276, "c": 7.208}, "sites": [["Ho", "3a", 0, 0, 0], ["Al", "9d", 0.5556, 0, 0], ["B", "3b", 0, 0, 0.5], ["B", "9e", 0.4433, 0, 0.5], ["O", "9e", 0.5916, 0, 0.5], ["O", "9e", 0.8512, 0, 0.5], ["O", "18f", 0.033, 0.2164, 0.1872]], "relaxed_in": "r²SCAN", "starting_structure": "a measured one from the Crystallography Open Database"}, "values": {"host_band_gap_eV": 7.53, "stable_charges": [1, -1], "further_charges_may_be_stable": true, "transition_levels": [{"charges": "+1/-1", "above_valence_band_eV": 5.38, "below_conduction_band_eV": 2.15}], "formation_energy_with_fermi_level_at_valence_band_top_eV": {"+1": -2.43, "0": 3.5, "-1": 8.33}, "formation_energy_with_fermi_level_in_mid_gap_eV": 1.34, "growth_for_these_energies": {"favours_the_defect": "most", "chemical_potentials_from_elements_at_0_K_eV": {"Si": -0.49, "B": -0.16}, "in_equilibrium_with": ["solid HoBO₃ from the Materials Project", "solid B₆O from the Materials Project", "solid SiO₂ from the Materials Project", "solid Al₁₆Si₂B₆O₃₇ from OQMD"]}}, "ground_state": {"method": "r²SCAN", "program": "our DFT code", "energy_above_hull_meV_per_atom": 0, "magnetic_order_without_4f_moments": "none"}, "notes_on_the_results": {"notes": ["Charges from +1 to −3 were calculated, in a supercell of 120 atoms whose images lie 11.0 Å apart. There, at one mean-value k-point, away from Γ, VASP relaxed 20 defect structures with PBEsol, and then, with r²SCAN, the best at each charge that the defect held. A relaxation stops, often at its first step in the second functional, once it is predicted to gain under 4 meV more in the first or 8 meV in the second, and that gain is counted. One that runs out of steps may have up to 50 meV left. The size correction (after Kumagai and Oba) uses a static permittivity of 9.7 to 11.0 by axis. Of two sites it is on the one that is lowest at a charge of +1, by 0.12 eV in PBEsol. Its other charges were started only there, and on another site its levels may differ.", "The level (+1/−1) takes more than one electron at once (negative U), and there the charge 0 lies 0.55 eV higher.", "At a charge of +1, it has 4 O at 1.58 to 1.75 Å, where B had 3 O at 1.37 Å, and lies 0.5 Å off the site. At a charge of −1, it has 3 O at 1.61 to 1.66 Å, where B had 3 O at 1.37 Å, and lies 0.5 Å off the site. At a charge of −3, it has 3 O at 1.76 to 1.83 Å, where B had 3 O at 1.37 Å, and lies 0.6 Å off the site.", "The following capture's numbers are only for information, and aren't settled, since the energy of one of its two charges isn't. At a charge of −3 the defect can capture a hole from the valence-band top, which frees 6.35 eV. The atoms then move, by 7.0 amu^½ Å in mass-weighted distance, and give 1.92 eV to phonons, so the emission peaks at 4.43 eV. Of that relaxation, 0.42 eV is the correction for the cell's size, mostly for the ions' polarisation beyond it. The motion and its forces are only those within the cell. By the forces that set off that motion, the phonons' mean energy is 75 meV, and so the Huang–Rhys factor is 26. That makes the band 0.90 eV wide at half its height in the cold, and 0.95 eV at 300 K. The two states' parabolas cross 2.5 eV up, which is the classical barrier to capture without light. Any error in HSE06's gap passes into these energies. This capture is at the level (−2/−3), 6.35 eV above the valence-band top and 1.18 eV below the conduction-band bottom. That isn't among the levels above, since the state at a charge of −2 misses being stable by 0.44 eV where it comes nearest. In that state, with one unpaired electron and 56% of the atoms' spin on one Ho, it has 3 O at 1.64 to 1.74 Å, where B had 3 O at 1.37 Å, and lies 0.6 Å off the site.", "At a charge of −3, but for the move of the conduction-band bottom to HSE06's, electrons are bound hardly more deeply than in the perfect crystal, if at all, and may lie on the host. So that charge isn't counted. Whether a charge more negative than −1 is stable isn't known, since that turns on an energy that this method can't give.", "These numbers aren't settled, and are only for information. With the Fermi level at the valence-band top, the formation energy came out at 15.57 eV at a charge of −2 and 21.91 eV at −3. Counted from the valence-band top, the runs put the level (−1/−3) at 6.79 eV.", "O₂ is taken as no richer than at 1000 K and 1 bar, and all else is at 0 K. With the Fermi level less than 2.43 eV above the valence-band top its energy is below zero, so it would form until it had pushed the Fermi level back. The supercell's shape and volume were held, and the strain around this Si reaches its images, so the formation energies may be too high or too low.", "Only the nearest neighbours are listed, so longer bonds may be left out. HSE06 often makes so wide a gap too narrow, by a few tenths of an eV or, in the widest, by over 2 eV, so levels may lie further from one edge or both than is given, and one just inside the true gap may be missed. The edges' error also passes into the formation energies of charged states, and of those with a shallow or localised carrier."], "on_the_method": {"known_error": "Twenty donors' levels were 0.15 eV from measured ones on average, but the seven deeper than 0.1 eV were 0.4 off and the worst 1.4; formation energies were 0.5 eV off for Schottky and Frenkel pairs, nearly all in halides, and a like calculation of neutral oxygen vacancies was 0.8 eV off."}}, "run_times": {"this_property": ["Our DFT code, r²SCAN single point (20 atoms, 4×4×4 k-mesh): 17 s on 4 vCPUs (Intel Xeon).", "Our DFT code, HSE06 single point with band energies (20 atoms, 28 k-points, bands at 4 k-points): 47 s on 16 vCPUs (Intel Xeon).", "Our DFT code, r²SCAN single point with band energies (20 atoms, 100 k-points, bands at 4 k-points): 16 s on 4 vCPUs (Intel Xeon).", "Our DFT code, r²SCAN DFPT Γ-point phonons, permittivity and Born charges with their ground state (20 atoms, 4×4×4 k-mesh): 4.5 min on 16 vCPUs (AMD EPYC).", "pydefect, finite-size charge corrections, 23 runs: 2 to 3 s each on 4 vCPUs, summing to 56 s.", "Its runs, timed or not, include those on the perfect crystal, and any on an element, but not those behind its hull of competing phases."]}}